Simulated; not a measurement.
{"formula": "RbMoBr3Cl3", "space_group": "Cm", "property": "Bader charges", "method": {"name": "r²SCAN+U+rVV10 (U = 2.7 eV on Mo), with Bader's analysis of the density", "program": "our DFT code", "known_error": "In our tests on over 100 crystals, our DFT code's and VASP's mean charges of an element differed by 0.01 e in the median, and by about 0.3 e at most, in perchlorates, where our DFT code's match a calculation with all the electrons."}, "notes": ["Sites are numbered by element in the order of the structure's list, and are given only where an element's atoms differ by 0.05 e or more.", "A Bader charge is not an oxidation state: in a salt it's usually smaller, and in an alloy it also counts how the atoms share the space.", "Our own script averages the atoms' charges, and gives any maximum of the density on a bond between two like atoms of a non-metal or metalloid to those atoms.", "The remaining notes are on the crystal's structure and ground state.", "r²SCAN+U+rVV10 can choose the wrong magnetic order, or give one to a crystal that really has none.", "With a U, an order of the d orbitals can distort a crystal far more than it really does."], "caution": "The crystal's structure or ground state is in some doubt; see the notes after the results.", "structure": {"cell": {"a": 11.352, "b": 7.501, "c": 8.204, "beta": 133.51}, "sites": [["Rb", "2a", 0, 0, 0], ["Mo", "2a", 0.4801, 0, 0.7017], ["Br", "2a", 0.4527, 0, 0.3803], ["Br", "4b", 0.2631, 0.2397, 0.5108], ["Cl", "2a", 0.4906, 0, 0.9937], ["Cl", "4b", 0.1833, 0.2772, 0.885]], "relaxed_in": "r²SCAN+U+rVV10 (U = 2.7 eV on Mo)", "starting_structure": "a calculated one, made by putting other elements into a structure from the Materials Project or the Crystallography Open Database and relaxing it with the learned potential PET-OMat"}, "values": {"mean_charges_e": {"Rb": 0.88, "Mo": 2.0, "Br": -0.43, "Cl": -0.52}, "charges_of_unlike_sites_e": {"Br1": -0.34, "Br2": -0.48, "Cl1": -0.48, "Cl2": -0.54}, "mean_basin_volumes_Å3": {"Rb": 27.9, "Mo": 12.1, "Br": 35.1, "Cl": 30.7}}, "ground_state": {"method": "r²SCAN+U+rVV10", "program": "our DFT code", "energy_above_hull_meV_per_atom": 127, "magnetic_order": "ferromagnetic", "kind_of_order_is_decided_in_this_method": false}, "notes_on_the_results": {"notes": ["The basins leave out 6% of the cell, where the density is under 0.001 electrons per bohr³.", "The remaining notes are on the crystal's structure and ground state.", "The crystal's relaxation moved far from the starting structure.", "The crystal's relaxation began in space group R3m with 8 atoms in the primitive cell, and didn't keep that symmetry.", "The magnetic order is undecided, since the lowest states are too close to rank with confidence.", "The gap depends on the order: in r²SCAN+U+rVV10 and on the same k-points, another state, with opposed spins and no net moment, has a gap that is 0.14 eV wider.", "The gap in r²SCAN+U+rVV10 may be too narrow, but a U on Mo or W can also open a gap in a crystal that is really a metal."]}, "run_times": {"this_property": ["Our DFT code, r²SCAN+U+rVV10 single point with Bader charges (8 atoms, 192 k-points, spin-polarised): 43 s on 16 vCPUs (Intel Xeon)."]}}